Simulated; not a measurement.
{"formula": "Pr2Mn2O3Se2", "space_group": "I4/mmm", "property": "shifts of the vibrations at Γ with pressure", "method": {"name": "harmonic modes at Γ, from force constants by displacements in r²SCAN, in cells with 2% less and more volume, with the shape and atoms relaxed, in the same magnetic order", "program": "Our DFT code, with our own scripts for the modes and their slopes", "known_error": "We haven't tested a magnet's slopes against measurement, but in 14 insulators without moments, half of 62 measured slopes, all under 10 cm⁻¹ per GPa, were met within 0.4."}, "notes": ["A Grüneisen parameter is −d ln ν/d ln V, and a slope is that times the frequency over the bulk modulus, both at zero pressure and 0 K.", "In our tests, two codes' Grüneisen parameters differed by up to 0.15 for lines above 170 cm⁻¹, and mostly by up to 0.4 for those from 90 to 150, and none under 90 was compared. For a line near 90 cm⁻¹ that pressure softens fast, they were −5.9 and −4.4.", "Polar modes are taken at their transverse frequencies.", "Our tests of these vibrations against measurement had no crystal with a partly filled 4f shell in the core.", "The remaining notes are on the crystal's structure and ground state.", "Pr is calculated as trivalent, with its 4f electrons held in the core, so their moment and levels are left out. Its PAW file is pslibrary's, regenerated with an added f projector that was set by agreement with VASP.", "Pr's filled 4f level can really lie above the anions' bands, and narrow the gap greatly.", "r²SCAN can choose the wrong magnetic order, or give one to a crystal that really has none."], "caution": "The crystal's structure or ground state is in some doubt; see the notes after the results.", "structure": {"cell": {"a": 4.085, "c": 19.135}, "sites": [["Pr", "4e", 0, 0, 0.1874], ["Mn", "4c", 0, 0.5, 0], ["O", "2a", 0, 0, 0], ["O", "4d", 0, 0.5, 0.25], ["Se", "4e", 0, 0, 0.4001]], "relaxed_in": "r²SCAN", "starting_structure": "a calculated one from the Materials Project"}, "values": {"highest_mode_slope_cm-1_per_GPa": 3.1, "highest_mode_gruneisen_parameter": 0.53, "least_gruneisen_parameter_of_modes_from_50_cm-1": -1.32, "modes": [{"frequency_cm-1": 56, "symmetry": "B2u", "allowed_in": "neither Raman nor infrared", "gruneisen_parameter": 7.3, "slope_cm-1_per_GPa": 5.2, "kinetic_energy_and_motion": "Mn 100%"}, {"frequency_cm-1": 61, "symmetry": "A2u", "allowed_in": "infrared", "gruneisen_parameter": -0.5, "slope_cm-1_per_GPa": -0.4, "kinetic_energy_and_motion": "Pr 42%, O 23%, Se 19%"}, {"frequency_cm-1": 61, "symmetry": "Eu", "allowed_in": "infrared", "gruneisen_parameter": 3.9, "slope_cm-1_per_GPa": 3.0, "kinetic_energy_and_motion": "Mn 45%, Pr 39%"}, {"frequency_cm-1": 103, "symmetry": "Eg", "allowed_in": "Raman", "gruneisen_parameter": 2.0, "slope_cm-1_per_GPa": 2.6, "kinetic_energy_and_motion": "Se 89%"}, {"frequency_cm-1": 111, "symmetry": "Eu", "allowed_in": "infrared", "gruneisen_parameter": 3.1, "slope_cm-1_per_GPa": 4.3, "kinetic_energy_and_motion": "Se 62%, Mn 33%"}, {"frequency_cm-1": 126, "symmetry": "Eg", "allowed_in": "Raman", "gruneisen_parameter": 1.6, "slope_cm-1_per_GPa": 2.6, "kinetic_energy_and_motion": "Pr 88%"}, {"frequency_cm-1": 157, "symmetry": "A2u", "allowed_in": "infrared", "gruneisen_parameter": 2.1, "slope_cm-1_per_GPa": 4.1, "kinetic_energy_and_motion": "Se 51%, Mn 36%"}, {"frequency_cm-1": 161, "symmetry": "A1g", "allowed_in": "Raman", "gruneisen_parameter": 1.2, "slope_cm-1_per_GPa": 2.6, "kinetic_energy_and_motion": "Se 76%, Pr 24%"}, {"frequency_cm-1": 177, "symmetry": "Eu", "allowed_in": "infrared", "gruneisen_parameter": 0.19, "slope_cm-1_per_GPa": 0.4, "kinetic_energy_and_motion": "Mn 90%"}, {"frequency_cm-1": 194, "symmetry": "A1g", "allowed_in": "Raman", "gruneisen_parameter": 0.67, "slope_cm-1_per_GPa": 1.6, "kinetic_energy_and_motion": "Pr 76%, Se 24%"}, {"frequency_cm-1": 228, "symmetry": "A2u", "allowed_in": "infrared", "gruneisen_parameter": -1.32, "slope_cm-1_per_GPa": -3.8, "kinetic_energy_and_motion": "O 68%, Mn 29%"}, {"frequency_cm-1": 342, "symmetry": "Eu", "allowed_in": "infrared", "gruneisen_parameter": 1.08, "slope_cm-1_per_GPa": 4.7, "kinetic_energy_and_motion": "O 91%"}, {"frequency_cm-1": 350, "symmetry": "B1g", "allowed_in": "Raman", "gruneisen_parameter": 0.85, "slope_cm-1_per_GPa": 3.8, "kinetic_energy_and_motion": "O 100%"}, {"frequency_cm-1": 460, "symmetry": "Eu", "allowed_in": "infrared", "gruneisen_parameter": 1.36, "slope_cm-1_per_GPa": 7.9, "kinetic_energy_and_motion": "O 86%; stretches Mn–O"}, {"frequency_cm-1": 469, "symmetry": "Eg", "allowed_in": "Raman", "gruneisen_parameter": 0.7, "slope_cm-1_per_GPa": 4.2, "kinetic_energy_and_motion": "O 99%"}, {"frequency_cm-1": 470, "symmetry": "A2u", "allowed_in": "infrared", "gruneisen_parameter": 0.53, "slope_cm-1_per_GPa": 3.1, "kinetic_energy_and_motion": "O 89%"}], "bulk_modulus_GPa": 79, "percent_change_of_axes_for_1_percent_of_volume": {"a": 0.18, "c": 0.63}}, "ground_state": {"method": "r²SCAN", "program": "our DFT code", "energy_above_hull_meV_per_atom": 0, "magnetic_order_without_4f_moments": "antiferromagnetic"}, "notes_on_the_results": {"notes": ["A separate calculation of its harmonic spectrum, by frozen waves, found no imaginary mode at its own wavevectors.", "The remaining notes are on the crystal's structure and ground state.", "Without a U, the gap in r²SCAN of a compound with moments on an open d shell can be several times too narrow."]}, "run_times": {"this_property": ["Our DFT code, r²SCAN relaxation in a fixed cell, 5 runs (9 atoms, 243 k-points, spin-polarised): from 13 s (2 steps) to 16 s (4 steps) on 16 vCPUs (AMD EPYC), summing to 71 s.", "Our DFT code, r²SCAN finite-difference Γ-point phonons with their ground state, 3 runs (9 atoms, 100 k-points, spin-polarised): 2.4 to 3.9 min each on 16 vCPUs (Intel Xeon), summing to 8.8 min.", "Together these used 2.6 vCPU-hours."]}}